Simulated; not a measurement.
{"formula": "La2NiPt3Sn4", "space_group": "P-4m2", "property": "plasma frequency and Fermi velocity", "method": {"name": "r²SCAN", "program": "The DFT code and BoltzTraP2 26.3.1", "known_error": "In our tests on 28 metals, its plasma frequencies missed the measured ones by 13% in the median and were mostly too high, most of all in the magnets Fe and FeSn, at 1.7 and 2.6 times the measured."}, "notes": ["BoltzTraP2 interpolated the bands from 228 irreducible k-points. The sums over the Fermi surface are at 300 K, without spin–orbit coupling. The plasma frequency is Drude's, unscreened. All electrons are taken to have one mean free path λ, which isn't calculated. Correlations that make electrons heavier are left out."], "values": {"plasma_frequency_eV": 4.15, "rms_fermi_velocity_1e5_m_per_s": 5.02, "resistivity_times_mean_free_path_1e-16_ohm_m2": 15.3, "lowest_plasma_frequency_eV": 2.69, "highest_plasma_frequency_eV": 4.71, "resistivity_times_mean_free_path_along_best_axis_1e-16_ohm_m2": 12.1, "resistivity_times_mean_free_path_along_worst_axis_1e-16_ohm_m2": 32.3}, "structure": {"cell": {"a": 4.578, "c": 10.624}, "sites": [["La", "2g", 0, 0.5, 0.2407], ["Ni", "1a", 0, 0, 0], ["Pt", "1b", 0.5, 0.5, 0], ["Pt", "2g", 0, 0.5, 0.6313], ["Sn", "1c", 0.5, 0.5, 0.5], ["Sn", "1d", 0, 0, 0.5], ["Sn", "2g", 0, 0.5, 0.8791]], "relaxed_in": "r²SCAN", "starting_structure": "a calculated one from the Alexandria database"}, "ground_state": {"method": "r²SCAN", "program": "dft", "energy_above_hull_meV_per_atom": 19, "magnetic_order": "none"}, "notes_on_the_results": {"notes": ["The plasma frequency is 4.71 eV in the ab plane and 2.69 along c, with a root mean square of 4.15. On their own k-mesh, these sums have 0.58 states per eV and atom at the Fermi level.", "The resistivity times λ is 12.1 × 10⁻¹⁶ Ω m² in the ab plane and 32.3 along c, with a harmonic mean of 15.3."]}, "run_times": {"this_property": ["r²SCAN single point with band energies (10 atoms, 196 k-points, bands at 40 k-points): 27 s on 4 vCPUs (AMD EPYC).", "r²SCAN single point with band energies, 4 runs (10 atoms, 196 k-points): from 14 s (bands at 105 k-points) to 36 s (bands at 320 k-points) on 16 vCPUs (AMD EPYC), summing to 1.8 min.", "BoltzTraP2, band interpolation and Boltzmann transport, 3 runs (10 atoms): from 6 s (6 bands, 40 irreducible k-points) to 7 s (7 bands, 228 irreducible k-points) on 4 vCPUs (AMD EPYC), summing to 19 s.", "Together these used 31 vCPU-minutes."]}}